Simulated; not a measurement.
{"property": "capture of carriers at a defect's level", "host": "wurtzite AlN", "formula": "AlN", "space_group": "P6_3mc", "defect": "B on a site of Al next to Zr on a site of Al", "symbol": "B_Al–Zr_Al", "level": "(+2/+1)", "method": "Every value is calculated by DFT, and not measured, in our plane-wave PAW DFT code. Each is under its method's name: the screened hybrid HSE06; DD-r²SCAN, which is r²SCAN with a share of 1/ε∞ = 0.236 of unscreened exact exchange; the middle-range hybrid HISS; or plain r²SCAN, whose gap is too narrow. The cell has 160 sites, on r²SCAN's lattice, with one mean-value k-point and smooth cutoffs centred on 480 eV (HSE06 and HISS) and 510 eV (DD-r²SCAN and r²SCAN). Each charge's start came from a search of many sites, shapes and spins in r²SCAN and HSE06, on an earlier build. HSE06 relaxed those starts. To find two states that a downhill path joins, one charge's structure is then given the other charge and relaxed. Each method relaxed both states at those spins, and followed each along the line through the minima, with closed shells kept unpolarised. Lower electronic states were searched for at both minima's structures, and not at the other points. The points take a looser SCF tolerance than the default, which moved a test's energy by under 0.2 meV. Where the carrier leaves its orbital on the defect, the difference of the two curves is extended as a straight line. Levels have Kumagai and Oba's correction (Phys. Rev. B 89, 195205), and count from that method's own band edges. The ions beyond the cell are added, as a second vibration that a point charge displaces, to the relaxation energies, Huang–Rhys factors, light, barriers and cross-sections. Cross-sections follow Alkauskas, Yan and Van de Walle (Phys. Rev. B 90, 075202), on each method's anharmonic curves. All take HSE06's electron–phonon coupling with the bands within 26 meV of the edge, uncorrected for the cell's charge, and a point charge's Sommerfeld factor at HSE06's harmonic mean mass. That analysis is by our own code. There is no spin–orbit coupling, dispersion term, vibrational entropy or narrowing of the gap by vibrations.", "lab_check": {"result": "This kind missed most of the marks that were set before it was compared with measurements. Only its levels passed. The figures are HSE06's, mostly for Si, Ge and GaN, and no gate oxide or silicon nitride was checked.", "levels": "Passed in HSE06 and DD-r²SCAN, and missed in the other two. 55 of 57 were found, and missed by 0.13 eV on average (10% of the gap), and by up to 0.67. DD-r²SCAN's missed by 0.13, HISS's by 0.18 and r²SCAN's by 0.28. Differences within a host missed by 0.14 eV, which is 90% of their mean size, though those over 0.2 eV had the right sign in 93% of pairs. The only three in oxides (Ga₂O₃ and ZnO) were all about 0.4 eV too shallow (34 to 71% of their depth). HSE06's gaps of GaN and AlN are 8% too narrow, and the other hybrids' 5 to 16% too wide. Oxides' gaps may be further off.", "relaxation_energies": "Missed. 20 were too large by 0.17 eV on average (53% of the measured mean), as an offset and not a factor, and the other hybrids' were larger still. In GaN about 0.07 eV of that comes from how the measured ones are defined. Changes within a host were good to 28%, and those over 0.1 eV had the right sign in 96% of pairs. Ten phonon energies were 37% too low, largely as they leave out the ions beyond the cell.", "light": "Missed. All 16 energies were too low, by 0.45 eV on average (17%; DD-r²SCAN's missed by 12% and HISS's by 11%) and by up to 1.3 in ZnO, though changes over 0.2 eV within a host all had the right sign. Ten widths in GaN were within 11% on average, but their order was unreliable.", "cross_sections": "Missed badly. 30 of 44 got a value. The 16 that release under three times their relaxation energy were off by a median factor of 10, and by up to 10⁵. The other 14 were off by a median factor of about 6,000, and by up to 10¹⁰ or more, nearly all too low, as were all 7 at attractive centres.", "barriers": "Missed. The cross-sections' own had a value for only 11, which missed by 0.02 eV on average, or as much as their size. Of the 16 classical barriers on the curves, 8 were under 0.1 eV, and the rest were 0.12 to 2.3 eV. So a high barrier or a small cross-section here doesn't show that the real capture is slow."}, "known_error": "A random sample, of 69 levels of 25 defects, was repeated in HSE06 in a cell about twice as large, at one k-point. In gaps over 2 eV the levels moved by 0.3% of the gap on average, the relaxation energies by 1.5% of their mean and the barriers by 5% of theirs. In narrower gaps those were 1.3%, 7% and 27%, the last mostly in a few cases. Cross-sections typically moved under twofold, but at worst by over 10⁵ (in Ge). By the later, fuller set of those repeats, about one in nine distances between the minima, and one in seven Huang–Rhys factors, moved by 10% or more. Searching 26 crossings in all coordinates changed their barriers by about 20% of their mean, and lowered 5 by over 0.1 eV. In a small cell, VASP's HSE06 repeated 172 sums of the two relaxation energies to 0.3% of their mean in the wider gaps, and to 0.5% in the narrower. In one more it ended in another electronic state, and was 55% higher. A barrier that rests on an extended curve is rough. Searching 61 defects again, with three times the random moves, found a lower state at 7 of their 183 stable charges (4%).", "definitions": "Q is the mass-weighted distance along the straight line from the higher charge's minimum (x = 0) to the lower's (x = 1). A charge's relaxation energy is its energy at the other's structure above its own minimum. Its phonon energy is from the cell's curvature along Q about that minimum, and its Huang–Rhys factor counts the phonons in its relaxation. A barrier on the curves is the least classical energy at which the two states meet, with the carrier at its band's edge. Tunnelling or a crossing off the line can make a real activation energy far lower, and a repulsive centre's field adds to it. Marcus's is (released − λ)²/4λ, for the mean relaxation energy λ, where the two are within twofold. A capture is inverted if it releases more than the final charge's relaxation energy. Light's energies are vertical ones, between the level and that band's edge. They're given where they lie in the gap and both charges keep the carrier on the defect, and don't show that it glows. A width is at half height, for a Gaussian. It takes one vibration along the line for all those in the cell, and so is narrower than they would give wherever soft and stiff ones both take part. A cross-section is for direct capture by many phonons alone, into one final structure, and is the coefficient over √(3kT/m), with the density-of-states mass. It leaves out capture through excited or hydrogen-like states, other vibrations, Auger capture and light, so a real one can be far larger. The carrier is taken to be in its band, though many oxides trap holes by themselves. A host's atom between the sites, with an empty site beside it, has sometimes just swung aside by about 1 Å, with its bonds whole. A small v is a vacancy.", "notes_with_values_in_HSE06_unless_they_name_another_method": ["Some of these results are doubtful; see the notes after them."], "band_gap_eV": {"HSE06": 5.59, "DD-r²SCAN": 6.65, "HISS": 6.62, "r²SCAN": 4.91}, "level_above_valence_band_eV": {"HSE06": 0.28, "DD-r²SCAN": 0.86, "HISS": 0.79, "r²SCAN": -0.21}, "distance_between_the_minima_u½Å": {"HSE06": 2.24, "DD-r²SCAN": 2.28, "HISS": 2.4, "r²SCAN": 2.04}, "longest_move_of_an_atom_Å": {"HSE06": 0.27, "DD-r²SCAN": 0.24, "HISS": 0.24, "r²SCAN": 0.24}, "part_of_each_relaxation_energy_from_ions_beyond_the_cell_eV": 0.2, "states": [{"charge": 2, "net_spin_μB": 1, "structure_in_HSE06": "One B lies 0.60 Å from a 4-fold site of Al, with 3 N at 1.51 Å. One Zr lies on a 4-fold site of Al, with 4 N at 2.02 to 2.11 Å. Those two atoms are 3.18 Å apart.", "relaxation_is_a_rough_one_from_an_extended_curve_in": "r²SCAN", "relaxation_energy_eV": {"HSE06": 0.95, "DD-r²SCAN": 1.04, "HISS": 1.1, "r²SCAN": 0.74}, "phonon_energy_meV": {"HSE06": 38, "DD-r²SCAN": 38, "HISS": 37, "r²SCAN": 38}, "Huang_Rhys_factor": {"HSE06": 22.0, "DD-r²SCAN": 24.0, "HISS": 26.0, "r²SCAN": 16.0}}, {"charge": 1, "net_spin_μB": 0, "structure_in_HSE06": "One B lies 0.47 Å from a 4-fold site of Al, with 3 N at 1.53 to 1.54 Å. One Zr lies 0.31 Å from a 4-fold site of Al, with 5 N at 2.02 to 2.63 Å. Those two atoms are 3.01 Å apart.", "relaxation_energy_eV": {"HSE06": 1.02, "DD-r²SCAN": 1.06, "HISS": 1.1, "r²SCAN": 0.92}, "phonon_energy_meV": {"HSE06": 38, "DD-r²SCAN": 38, "HISS": 37, "r²SCAN": 39}, "Huang_Rhys_factor": {"HSE06": 24.0, "DD-r²SCAN": 24.0, "HISS": 26.0, "r²SCAN": 20.0}}], "electron_capture": {"reaction": "B_Al–Zr_Al(+2) + e⁻ → B_Al–Zr_Al(+1)", "centre": "attractive", "energy_released_eV": {"HSE06": 5.31, "DD-r²SCAN": 5.79, "HISS": 5.83, "r²SCAN": 5.11}, "barrier_on_the_curves_eV": {"HSE06": "over 2.5", "DD-r²SCAN": "over 2.5", "HISS": "over 2.5", "r²SCAN": "over 2.5"}, "Marcus's_barrier_eV": {"HSE06": "over 2.5", "DD-r²SCAN": "over 2.5", "HISS": "over 2.5", "r²SCAN": "over 2.5"}, "emitted_light_eV": {"HSE06": 4.29, "DD-r²SCAN": 4.73, "HISS": 4.72, "r²SCAN": 4.2}, "its_width_at_0_K_eV": {"HSE06": 0.53, "DD-r²SCAN": 0.54, "HISS": 0.55, "r²SCAN": 0.53}, "doubts_on_the_cross_section": "In HSE06 the capture releases over three times its relaxation energy, where one vibration gives far too little, and other routes usually take over. An attractive centre often captures much faster through its hydrogen-like states.", "direct_multiphonon_cross_section_at_300_K_cm²": {"HSE06": "under 1e-24", "DD-r²SCAN": "under 1e-24", "HISS": "under 1e-24", "r²SCAN": "under 1e-24"}, "in_HSE06": {"coupling_eV_per_u½Å": 0.074, "coupling_taken_at": "B_Al–Zr_Al(+1)", "Sommerfeld_factor_at_300_K": 22.0}}, "hole_capture": {"reaction": "B_Al–Zr_Al(+1) + h⁺ → B_Al–Zr_Al(+2)", "centre": "repulsive", "energy_released_eV": {"HSE06": 0.28, "DD-r²SCAN": 0.86, "HISS": 0.79, "r²SCAN": -0.21}, "barrier_on_the_curves_eV": {"DD-r²SCAN": 0.01, "HISS": 0.02}, "Marcus's_barrier_eV": {"HSE06": 0.13, "DD-r²SCAN": 0.01, "HISS": 0.02, "r²SCAN": 0.32}, "absorbed_light_that_frees_the_carrier_eV": {"HSE06": 1.3, "DD-r²SCAN": 1.92, "HISS": 1.9, "r²SCAN": 0.71}, "doubts_on_the_cross_section": "With the coupling at B_Al–Zr_Al(+1) instead, HSE06 gives 1.5e-18 cm².", "direct_multiphonon_cross_section_at_300_K_cm²": {"HSE06": 3.4e-20, "DD-r²SCAN": 4.1e-18, "HISS": 2.4e-18, "r²SCAN": 4e-24}, "its_range_among_the_hybrids_in_decades": 2.1, "in_HSE06": {"coupling_eV_per_u½Å": 0.019, "coupling_taken_at": "B_Al–Zr_Al(+2)", "Sommerfeld_factor_at_300_K": 0.0011, "coefficient_at_300_K_cm³_per_s": 3.2e-13, "cross_section_cm²": {"150 K": 6.9e-22, "450 K": 2.3e-19}, "its_activation_energy_near_300_K_eV": 0.13}}, "agreement_between_methods": {"the_level_lies": {"in the gap's lower half": "HSE06, DD-r²SCAN and HISS", "outside the gap": "r²SCAN"}, "the_lower_barrier_on_the_curves_is": {"the hole's": "HSE06, DD-r²SCAN, HISS and r²SCAN"}, "the_electron's_capture_is": {"inverted": "HSE06, DD-r²SCAN, HISS and r²SCAN"}, "the_hole's_capture_is": {"not inverted": "HSE06, DD-r²SCAN, HISS and r²SCAN"}, "range_of_λ_among_the_hybrids_as_percent_of_its_mean": 11}, "atoms_in_HSE06": {"orbital_that_takes_the_carrier": "By Löwdin's projections at x = 0.5 and one k-point, which can make like atoms differ, it has 65% on N7 (mostly p), and 4% on the half of the atoms that is furthest from the defect.", "bonds_and_near_distances_that_change_most_Å_from_+2_to_+1": ["N7–Zr1 2.965 → 2.631", "N6–Zr1 2.061 → 2.138", "Al3–N11 1.874 → 1.908", "Al3–N10 1.874 → 1.908", "Al2–N7 1.894 → 1.862", "N7–Al1 1.894 → 1.862"], "columns": "atom | place at x = 0, in Å from the defect's middle | move to x = 1, in Å | moments at x = 0 and 1, in μB | Bader charges likewise", "nearest_atoms": ["B1 | 0.00 -1.15 -1.10 | 0.00 0.13 -0.02 | 0.01 0.00 | 2.24 2.22", "Zr1 | 0.00 1.15 1.10 | 0.00 0.01 -0.15 | 0.01 0.00 | 2.38 2.39", "N1 | 0.00 -0.83 0.37 | 0.00 -0.03 0.03 | 0.02 0.00 | -2.25 -2.27", "N2 | 1.34 -1.44 -1.75 | 0.01 0.00 0.00 | 0.01 0.00 | -2.41 -2.42", "N3 | -1.34 -1.44 -1.75 | -0.01 0.00 0.00 | 0.01 0.00 | -2.41 -2.42", "N4 | -1.66 2.19 0.62 | -0.03 0.02 -0.01 | 0.00 0.00 | -2.25 -2.25", "N5 | 1.66 2.19 0.62 | 0.03 0.02 -0.01 | 0.00 0.00 | -2.25 -2.25", "N6 | 0.00 1.21 3.16 | 0.00 -0.01 -0.07 | 0.00 0.00 | -2.26 -2.30", "N7 | 0.00 1.51 -1.84 | 0.00 -0.20 0.17 | 0.70 0.00 | -1.76 -2.33", "Al1 | -1.67 2.21 -1.28 | 0.07 -0.03 -0.03 | 0.03 0.00 | 2.48 2.48", "Al2 | 1.67 2.21 -1.28 | -0.07 -0.03 -0.03 | 0.03 0.00 | 2.48 2.48", "Al3 | 0.00 1.26 -3.77 | 0.00 -0.03 0.17 | 0.03 0.00 | 2.48 2.48", "N8 | -1.57 3.97 -1.85 | 0.00 0.01 0.01 | 0.04 0.00 | -2.45 -2.48", "N9 | 1.57 3.97 -1.85 | 0.00 0.01 0.01 | 0.04 0.00 | -2.45 -2.48", "N10 | -1.56 2.14 -4.32 | 0.02 -0.01 0.04 | 0.01 0.00 | -2.47 -2.48", "N11 | 1.56 2.15 -4.32 | -0.02 -0.01 0.04 | 0.01 0.00 | -2.47 -2.48"]}, "curves_in_HSE06": {"columns": "x | Q in u½Å | the cell's energy in eV above its own minimum, of B_Al–Zr_Al(+2) | of B_Al–Zr_Al(+1). Brackets mark a point that the curve leaves out, as one charge's electrons are changing their state there or before it, and a dash one that wasn't obtained.", "points": ["-1.68 | -3.75 | 2.599 | 5.710", "-1.24 | -2.76 | 1.402 | 4.017", "-0.82 | -1.83 | 0.606 | 2.672", "-0.41 | -0.91 | 0.148 | 1.614", "0.00 | 0.00 | 0.000 | 0.820", "0.25 | 0.56 | 0.053 | 0.464", "0.50 | 1.12 | 0.208 | 0.208", "0.75 | 1.68 | 0.450 | 0.052", "1.00 | 2.24 | 0.753 | 0.000", "1.41 | 3.15 | (1.105) | 0.146", "1.83 | 4.08 | – | 0.615", "2.23 | 4.98 | – | 1.426", "2.62 | 5.87 | – | 2.640"]}, "host_crystal": {"primitive_cell_Å": ["3.1071 0.0000 0.0000", "-1.5536 2.6908 0.0000", "0.0000 0.0000 4.9789"], "supercell_matrix": [[-4, 0, 0], [1, -2, 2], [2, 5, 0]], "nearest_image_Å": 12.4, "means_over_directions_in_r²SCAN": {"optical_permittivity": 4.24, "static_permittivity": 8.23, "mean_longitudinal_optical_phonon_meV": 113}, "masses_of_one_band_and_valley_in_HSE06": {"electron": {"density_of_states": 0.3, "harmonic_mean": 0.3}, "hole": {"density_of_states": 1.6, "harmonic_mean": 0.64}}}, "notes_on_the_results": {"notes_with_values_in_HSE06_unless_they_name_another_method": ["This B_Al–Zr_Al(+1) lies 0.07 eV above the lowest that was found at that charge, and so is metastable. The level between the two charges' lowest states is at 0.21 eV from the valence band's edge.", "In the search for starts this pair at +2 lay above its separated parts at every Fermi level, so there it isn't bound, and would last only while they can't move.", "In r²SCAN the level lies outside the gap, so one of the two charges would give up its carrier to a band."]}, "run_times": ["HSE06 relaxation and search for lower electronic states in our DFT code, 3 runs (160 atoms): 17 to 30 s each on one H100.", "HSE06 in our DFT code: both charges' relaxations, the points of both curves, and the searches for lower electronic states (160 atoms): 113 s on one H100.", "HSE06 relaxation of the perfect supercell, and band edges in the primitive cell, in our DFT code (160 atoms): 16 s on one H200.", "HSE06 electron–phonon couplings with the band edges in our DFT code (160 atoms): 85 s on one H100.", "DD-r²SCAN in our DFT code: both charges' relaxations, the points of both curves, and the searches for lower electronic states (160 atoms): 136 s on one H100.", "DD-r²SCAN relaxation of the perfect supercell, and band edges in the primitive cell, in our DFT code (160 atoms): 17 s on one H200.", "HISS in our DFT code: both charges' relaxations, the points of both curves, and the searches for lower electronic states (160 atoms): 162 s on one H100.", "HISS relaxation of the perfect supercell, and band edges in the primitive cell, in our DFT code (160 atoms): 34 s on one H200.", "r²SCAN in our DFT code: both charges' relaxations, the points of both curves, and the searches for lower electronic states (160 atoms): 679 s on 32 vCPUs (Intel Xeon Platinum 8259CL).", "r²SCAN relaxation of the perfect supercell, and band edges in the primitive cell, in our DFT code (160 atoms): 12 s on one H200."]}